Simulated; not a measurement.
{"formula": "NaTl2AlBr6", "space_group": "P-3m1", "property": "relaxed structure and formation energy", "method": {"name": "r²SCAN+rVV10", "program": "our DFT code"}, "notes": ["A learned potential took the relaxation's first steps, and DFT finished it. No distortion of lower symmetry was looked for, except any that an order of spins or orbitals brings, so the crystal may be unstable against one.", "The values with spin–orbit coupling rest on a further run, with no atom moved. All the others leave it out. In our tests on six compounds, our DFT code and VASP differed by 0.01 eV per atom on average in the coupling's effect on the formation energy.", "The hull is built from a list of measured and predicted phases of these elements, in the same method. Most of those were relaxed by a learned potential and then loosely by DFT, which in a few left the potential's cell as it was.", "Without spin–orbit coupling, which lowers free atoms of Tl, Pb, Bi and Po, the cohesive energy is too high.", "The formation energy is relative to bcc Na, hcp Tl, fcc Al and solid Br₂.", "Our list of phases has no other structure of this formula, so none was compared.", "Without spin–orbit coupling, the gap in r²SCAN+rVV10 of a halide of Tl or Pb is typically about 10% too narrow."], "structure": {"cell": {"a": 7.256, "c": 6.871}, "sites": [["Na", "1a", 0, 0, 0], ["Tl", "2d", "1/3", "2/3", 0.3395], ["Al", "1b", 0, 0, 0.5], ["Br", "6i", 0.1635, 0.8365, 0.7108]], "relaxed_in": "r²SCAN+rVV10", "before_relaxation": {"source": "a calculated one from the Alexandria database", "space_group": "P-3m1", "cell": {"a": 7.486, "c": 7.216}, "sites": [["Na", "1a", 0, 0, 0], ["Tl", "2d", "1/3", "2/3", 0.3668], ["Al", "1b", 0, 0, 0.5], ["Br", "6i", 0.1591, 0.8409, 0.7047]]}}, "values": {"formation_energy_eV_per_atom": -1.222, "energy_above_hull_meV_per_atom": 54, "cohesive_energy_eV_per_atom": 3.07, "band_gap_eV": 3.72, "gap_is_direct": true, "least_direct_gap_eV": 3.72, "density_g_per_cm3": 4.97, "volume_Å3_per_atom": 31.33, "magnetic_order": "none", "formation_energy_with_spin_orbit_eV_per_atom": -1.182, "band_gap_with_spin_orbit_eV": 3.62, "least_direct_gap_with_spin_orbit_eV": 3.62, "dimensions_of_bonding": 3, "is_polar": false, "nearest_neighbours_Å": {"Al–Br": 2.51, "Na–Br": 2.86, "Tl–Br": 3.33}, "neighbours": {"Na": "6 Br at 2.86 Å [NaBr₆ octahedron, angles 77 to 103°]", "Tl": "9 Br (3 at 3.33 and 6 at 3.64 Å)", "Al": "6 Br at 2.51 Å [AlBr₆ octahedron]", "Br": "1 Al at 2.51 Å, 1 Na at 2.86 Å and 3 Tl (1 at 3.33 and 2 at 3.64 Å)"}, "shortest_distances_of_other_pairs_Å": {"Na–Al": 3.44}, "lowest_mixture_of_other_formulas": [{"formula": "TlAlBr4", "space_group": "P2/c", "share_of_atoms": 0.6, "formation_energy_eV_per_atom": -1.209, "structure_is_from": "the Materials Project"}, {"formula": "NaBr", "space_group": "Fm-3m", "share_of_atoms": 0.2, "formation_energy_eV_per_atom": -1.8, "structure_is_from": "the Materials Project"}, {"formula": "TlBr", "space_group": "Pm-3m", "share_of_atoms": 0.2, "formation_energy_eV_per_atom": -0.954, "structure_is_from": "the Materials Project"}], "energy_above_that_mixture_meV_per_atom": 54}, "notes_on_the_results": {"notes": ["Through its 6 Br, Na shares faces with 2 Al, edges with 6 Tl, and corners with 6 Tl. Through its 9 Br, Tl shares faces with 3 Tl and 3 Al, edges with 3 Na, and corners with 3 Na and 6 Tl. Through its 6 Br, Al shares faces with 2 Na and 6 Tl.", "No moments survive from a start with parallel spins.", "The band gap is direct, at Γ."], "on_the_method": {"known_error": "On compounds with a large volume per atom in our tests, it missed measured formation enthalpies by 0.06 eV per atom and volumes by 1.7% on average. Its competing phases and elements may have used any of our builds. Put on one zero, their energies agreed within 0.13 meV per atom in nine of ten, but about one magnetic run in fifty ended in another state."}}, "run_times": {"relaxation_and_ground_state": ["The learned potential PET-MAD, first guess at the structure, which DFT may not use (10 atoms): 12 s on 4 vCPUs (AMD EPYC).", "Our DFT code, r²SCAN+rVV10 single point, 2 runs (10 atoms): 6 s (3×3×3 k-mesh) and 12 s (36 k-points, spin-polarised) on 4 vCPUs (Intel Xeon).", "Our DFT code, r²SCAN+rVV10 relaxation (10 atoms, 36 k-points, 7 steps): 16 s on 4 vCPUs (Intel Xeon).", "Our DFT code, r²SCAN+rVV10 relaxation (10 atoms, 150 k-points, 2 steps): 6 s on 16 vCPUs (Intel Xeon).", "Our DFT code, r²SCAN+rVV10 single point with band energies, 2 runs (10 atoms, 48 k-points): 7 s (bands at 3 k-points) and 13 s (bands at 39 k-points) on 4 vCPUs (Intel Xeon).", "Our DFT code, r²SCAN+rVV10+SOC single point with band energies (10 atoms, 3×3×3 k-mesh, bands at 7 k-points): 9 s on 16 vCPUs (Intel Xeon).", "Together these used 8.4 vCPU-minutes."]}}